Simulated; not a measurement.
{"formula": "TiCo6Sn6", "space_group": "P6/mmm", "property": "relaxed structure and formation energy", "method": {"name": "r²SCAN", "program": "dft", "known_error": "On magnetic metals in our tests, it missed measured formation enthalpies by 0.08 eV per atom and volumes by 2% on average. Its competing phases and elements may have used any of our builds. Put on one zero, their energies agreed within 0.13 meV per atom in nine of ten, but about one magnetic run in fifty ended in another state."}, "notes": ["A learned potential took the relaxation's first steps, and DFT finished it. No distortion of lower symmetry was looked for, except any that an order of spins or orbitals brings, so the crystal may be unstable against one.", "The values with spin–orbit coupling rest on a further run, with no atom moved and the spins started along c. All the others leave it out.", "The hull is built from a list of measured and predicted phases of these elements, in the same method. Most of those were relaxed by a learned potential and then loosely by DFT, which in a few left the potential's cell as it was.", "In our tests the cohesive energies of 22 transition metals missed by 0.4 eV per atom on average, and a compound carries its elements' errors in proportion.", "The states at the Fermi level are averaged over about 0.1 eV.", "A label such as Sn1 counts that element's sites, in the structure's order.", "The formation energy is relative to ω-Ti (lower in r²SCAN than its usual form), ferromagnetic fcc Co (lower in r²SCAN than its usual form) and grey Sn.", "Our list of phases has no other structure of this formula, so none was compared.", "r²SCAN puts the magnetic metals Cr, Fe and Co too low in energy beside many of their compounds, so one that has been made can seem unstable, most of all where that element is among its competing phases. In our tests, the formation energies of CoSb, Co₂P, Zr₂Co, HfCo₂, FeGe, FeSi and Cr₃Si lay about 0.1 to 0.2 eV per atom above measured ones, but those of Pt's alloys with Cr or Fe (CrPt₃, FePt, FePt₃ and Fe₃Pt) lay about as far below. r²SCAN puts grey tin, the reference for Sn, about 0.1 eV per atom too far below white tin, the metal (against the real difference in Mehl et al., arXiv:2010.07168). So a metal's formation energy can be about 0.1 eV too high for each Sn atom, as our fit to measured intermetallics also finds, with a wide scatter. That changes its energy above the hull only where elemental Sn is a competing phase.", "r²SCAN can give a metal moments that are too large, or that the real one lacks, and can choose the wrong order."], "structure": {"cell": {"a": 5.3, "c": 8.545}, "sites": [["Ti", "1a", 0, 0, 0], ["Co", "6i", 0.5, 0, 0.2479], ["Sn", "2c", "1/3", "2/3", 0], ["Sn", "2d", "1/3", "2/3", 0.5], ["Sn", "2e", 0, 0, 0.3272]], "relaxed_in": "r²SCAN", "before_relaxation": {"source": "a guess, made by putting other elements into a known structure and scaling its cell", "space_group": "P6/mmm", "cell": {"a": 5.426, "c": 8.374}, "sites": [["Ti", "1a", 0, 0, 0], ["Co", "6i", 0.5, 0, 0.2487], ["Sn", "2c", "1/3", "2/3", 0], ["Sn", "2d", "1/3", "2/3", 0.5], ["Sn", "2e", 0, 0, 0.3337]]}}, "values": {"formation_energy_eV_per_atom": 0.044, "energy_above_hull_meV_per_atom": 159, "cohesive_energy_eV_per_atom": 4.0, "band_gap_eV": 0.0, "states_at_fermi_level_per_eV_per_atom": 0.4, "unenhanced_sommerfeld_coefficient_mJ_per_K2_per_mol_of_atoms": 0.95, "density_g_per_cm3": 8.9, "volume_Å3_per_atom": 15.99, "magnetic_order": "antiferromagnetic", "kind_of_order_is_decided_in_this_method": true, "net_moment_μB_per_formula_unit": 0.0, "formation_energy_with_spin_orbit_eV_per_atom": 0.046, "band_gap_with_spin_orbit_eV": 0.0, "states_at_fermi_level_with_spin_orbit_per_eV_per_atom": 0.4, "dimensions_of_bonding": 3, "is_polar": false, "nearest_neighbours_Å": {"Co–Sn": 2.61, "Ti–Sn": 2.8}, "neighbours": {"Ti": "8 Sn (2 at 2.80 and 6 at 3.06 Å)", "Co": "6 Sn (2 at 2.61, 2 at 2.64 and 2 at 2.74 Å) and 4 Co at 2.65 Å", "Sn1": "6 Co at 2.61 Å, 3 Ti at 3.06 Å and 3 Sn at 3.06 Å", "Sn2": "6 Co at 2.64 Å and 9 Sn (3 at 3.06 and 6 at 3.40 Å)", "Sn3": "6 Co at 2.74 Å, 1 Ti at 2.80 Å and 7 Sn (1 at 2.95 and 6 at 3.40 Å)"}, "shortest_distances_of_other_pairs_Å": {"Ti–Co": 3.39}, "lowest_mixture_of_other_formulas": [{"formula": "Sn", "share_of_atoms": 0.385}, {"formula": "Co2TiSn", "space_group": "Fm-3m", "share_of_atoms": 0.308, "formation_energy_eV_per_atom": -0.373, "structure_is_from": "the Materials Project"}, {"formula": "Co", "share_of_atoms": 0.308}], "energy_above_that_mixture_meV_per_atom": 159}, "run_times": {"relaxation_and_ground_state": ["The learned potential PET-OMat, first guess at the structure, which DFT may not use (13 atoms): 9 s on 4 vCPUs (AMD EPYC).", "r²SCAN single point, 6 runs (13 atoms): from 13 s (196 k-points, light settings) to 36 s (192 k-points, spin-polarised, light settings) on 4 vCPUs (Intel Xeon), summing to 2.8 min.", "r²SCAN single point, 16 runs (spin-polarised): from 9 s (13 atoms, 196 k-points, light settings) to 66 s (26 atoms, 96 k-points, light settings) on 16 vCPUs, summing to 6.0 min.", "r²SCAN relaxation, 4 runs (spin-polarised): from 16 s (13 atoms, 245 k-points, 5 steps) to 57 s (13 atoms, 245 k-points, 6 steps) on 16 vCPUs (Intel Xeon), summing to 2.2 min.", "r²SCAN single point with band energies (26 atoms, 300 k-points, bands at 69 k-points, spin-polarised): 69 s on 16 vCPUs (Intel Xeon).", "r²SCAN single point with density of states (26 atoms, 72 k-points, 576-point k-mesh for the density of states, spin-polarised): 57 s on 16 vCPUs (Intel Xeon).", "r²SCAN+SOC single point with density of states (26 atoms, 72 k-points, 576-point k-mesh for the density of states): 3.5 min on 16 vCPUs (Intel Xeon).", "Together these used 3.9 vCPU-hours."]}}